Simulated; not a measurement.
{"formula": "CaLa2Au", "space_group": "Cmcm", "property": "electric field gradients and quadrupole couplings", "method": {"name": "r²SCAN", "program": "dft", "known_error": "These runs use's own PAW data, which differ from the ground state's."}, "notes": ["The gradients are for atoms at rest. Vzz is the tensor's principal value of largest size. A coupling is the size of eQVzz/h, for the isotope's tabulated quadrupole moment Q (Stone, IAEA, INDC(NDS)-0833, 2021).", "Spin–orbit coupling is left out, which can move the gradients at and beside Au. In our tests it moved some heavy elements' by next to nothing, and Bi's in Bi₂Se₃ by over half."], "caution": "Some of these results are doubtful; see the notes after them.", "structure": {"cell": {"a": 4.969, "b": 12.409, "c": 8.515}, "sites": [["Ca", "4c", 0, 0.0486, 0.25], ["La", "8f", 0, 0.3564, 0.0397], ["Au", "4c", 0, 0.7857, 0.25]], "relaxed_in": "r²SCAN", "starting_structure": "a calculated one from the Alexandria database"}, "values": {"sites": {"Ca": {"Vzz_1e21_V_per_m2": -1.47, "asymmetry": 0.36, "isotope": "43Ca", "quadrupole_coupling_size_MHz": 1.45, "highest_NQR_line_MHz": 0.307}, "La": {"Vzz_1e21_V_per_m2": 7.25, "asymmetry": 0.78, "isotope": "139La", "quadrupole_coupling_size_MHz": 36.1, "highest_NQR_line_MHz": 7.24}, "Au": {"Vzz_1e21_V_per_m2": -13.6, "asymmetry": 0.58, "Vzz_axis": "along a", "isotope": "197Au", "quadrupole_coupling_size_MHz": 180, "highest_NQR_line_MHz": 94.7}}}, "ground_state": {"method": "r²SCAN", "program": "dft", "energy_above_hull_meV_per_atom": null, "magnetic_order": null}, "notes_on_the_results": {"notes": ["By Löwdin's projections in the DFT code, Au's d orbitals hold 9.53 electrons, and dxy + dx²−y² − (dxz + dyz)/2 − dz² is +0.01, with z along the axis of Vzz. These counts move charge from anions to cations, so they compare only between sites with like neighbours, and to about 0.03 electron. A positive imbalance makes Vzz more positive, but uneven p orbitals, which aren't counted, often outweigh it.", "The gradient at Au is less sure than the known error says. Those of linear gold(I) were 11 to 38% too small, and those of square-planar gold(III) up to 1.9 mm/s off, most of all where the measured one is near zero.", "At Ca and La, a coarser mesh of k-points may change the gradient by up to a quarter, or by 0.04 × 10²¹ V/m² where it is small.", "The remaining notes are on the crystal's structure and ground state.", "We don't give the energy above the hull, which is in doubt."]}, "run_times": {"this_property": ["r²SCAN single point with electric field gradients (8 atoms, 1,470 k-points): 2.0 min on 4 vCPUs (Intel Xeon).", "r²SCAN single point with electric field gradients on a coarser k-mesh as a check (8 atoms, 750 k-points): 78 s on 4 vCPUs (Intel Xeon).", "r²SCAN single point (8 atoms, 320 k-points): 35 s on 4 vCPUs (Intel Xeon).", "Together these used 16 vCPU-minutes."]}}